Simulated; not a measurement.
{"formula": "Li2CdZnF6", "space_group": "R3", "property": "spin–orbit splittings at the band edges", "method": {"name": "r²SCAN with spin–orbit coupling", "program": "dft", "known_error": "In our tests on 11 semiconductors with no atom heavier than tellurium, r²SCAN's split-off energies were typically 5% under the measured ones (in Carrier and Wei, arXiv:cond-mat/0403409), while its gaps are usually too narrow, and its spin splittings have had only one test against measurement (Sakano et al., arXiv:1205.3005)."}, "notes": ["The bands, and so the gap, were made self-consistent with spin–orbit coupling, with no atom moved.", "Coordinates of k are in the reciprocal axes of the conventional cell.", "The remaining notes are on the crystal's structure and ground state.", "The gap of a halide in r²SCAN is typically 25 to 35% too narrow, by our tests."], "structure": {"cell": {"a": 5.211, "c": 14.018}, "sites": [["Li", "3a", 0, 0, 0], ["Li", "3a", 0, 0, 0.4955], ["Cd", "3a", 0, 0, 0.2126], ["Zn", "3a", 0, 0, 0.7046], ["F", "9b", 0.0081, 0.3231, 0.0995], ["F", "9b", 0.02, 0.6237, 0.2712]], "relaxed_in": "r²SCAN", "starting_structure": "a calculated one from the Alexandria database"}, "values": {"r²SCAN_gap_without_the_coupling_eV": 4.68, "r²SCAN_gap_with_the_coupling_eV": 4.66, "valence_top_at": "near k = (0, 0, 0.13)", "conduction_bottom_at": "Γ", "valence_spin_splitting_meV": 12, "valence_spin_splitting_coefficient_α_eV_Å": 0.11, "conduction_spin_splitting_meV": 0, "conduction_spin_splitting_coefficient_α_eV_Å": "under 0.05"}, "ground_state": {"method": "r²SCAN", "program": "dft", "energy_above_hull_meV_per_atom": 31, "magnetic_order": "none"}, "notes_on_the_results": {"notes": ["Without the coupling, neither edge is a threefold level that lies clear of the other bands, so no split-off energy is given.", "Spins at the valence edge: the band's two branches lie 12 meV apart. The edge lies 0.056 Å⁻¹ from Γ, where time reversal makes them meet, and 2.6 meV higher than the band there. Near Γ they part by 2αk, with a linear coefficient α of 0.11 eV Å along [0 0 1] and next to nothing across it. The spins keep mostly to one axis, along [0 0 1]. Their component along it makes up 100% of their squared length, with each direction of k weighted by its splitting squared. But the spin–orbit field that splits the branches keeps less to one axis than the spins do, since they follow it more fully along some axes than along others. The field's share, which is the largest α² over the sum of α² along α's three principal axes, is 92%, and counts as the overall share. Rashba's pattern makes up 0% of the spins' squared length, with the same weights.", "Spins at the conduction edge: the band's two branches lie within 1 meV of each other. Near Γ they have no splitting that is linear in k, or one with a coefficient under 0.05 eV Å. The fit gives about 0.006, which is too small to be resolved here."]}, "run_times": {"this_property": ["r²SCAN+SOC single point with band energies (10 atoms, 98 k-points, with a search for the band edges over many further k-points): 7 s on 16 vCPUs (AMD EPYC)."]}}